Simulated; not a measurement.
{"formula": "Zr2VMn3", "space_group": "R-3m", "property": "electric field gradients and quadrupole couplings", "method": {"name": "r²SCAN", "program": "dft", "known_error": "In our tests on 74 crystals, none a known magnet or with a U, 83 quadrupole couplings lay typically 10% from the measured ones, but small ones can be far off, and in four salts with nearly degenerate d orbitals Fe's Mössbauer splittings were mostly 1.6 to 3 times too large."}, "notes": ["The gradients are for atoms at rest. Vzz is the tensor's principal value of largest size. A coupling is the size of eQVzz/h, for the isotope's tabulated quadrupole moment Q (Stone, IAEA, INDC(NDS)-0833, 2021).", "The gradients are those of the magnetic state, whose order, uneven filling of the orbitals or slight distortion can give a site a gradient or an asymmetry that the structure's symmetry forbids. Where it makes a site's atoms differ, the largest is given. An NQR line leaves out the hyperfine field of that order, which would split it.", "The remaining notes are on the crystal's structure and ground state.", "r²SCAN can give a metal moments that are too large, or that the real one lacks, and can choose the wrong order.", "r²SCAN's large moments on Mn made several metals' volumes over 5% too large in our tests."], "caution": "Some of these results are doubtful; see the notes after them.", "structure": {"cell": {"a": 5.32, "c": 12.245}, "sites": [["Zr", "6c", 0, 0, 0.3766], ["V", "3a", 0, 0, 0], ["Mn", "9d", 0.5, 0, 0.5]], "relaxed_in": "r²SCAN", "starting_structure": "a calculated one from the Alexandria database"}, "values": {"sites": {"Zr": {"Vzz_1e21_V_per_m2": -1.78, "asymmetry": 0.0, "isotope": "91Zr", "quadrupole_coupling_size_MHz": 7.56, "highest_NQR_line_MHz": 2.27}, "V": {"Vzz_1e21_V_per_m2": -2.35, "asymmetry": 0.0, "Vzz_axis": "along c", "isotope": "51V", "quadrupole_coupling_size_MHz": 2.96, "highest_NQR_line_MHz": 0.634}, "Mn": {"Vzz_1e21_V_per_m2": -2.72, "asymmetry": 0.51, "isotope": "55Mn", "quadrupole_coupling_size_MHz": 21.7, "highest_NQR_line_MHz": 6.23}}}, "ground_state": {"method": "r²SCAN", "program": "dft", "energy_above_hull_meV_per_atom": 0, "magnetic_order": "ferrimagnetic"}, "notes_on_the_results": {"notes": ["By Löwdin's projections, V's d orbitals hold 3.94 electrons, and dxy + dx²−y² − (dxz + dyz)/2 − dz² is −0.19, with z along the axis of Vzz. These counts move charge from anions to cations, so they compare only between sites with like neighbours, and to about 0.03 electron. A positive imbalance makes Vzz more positive, but uneven p orbitals, which aren't counted, often outweigh it.", "At Zr and Mn, a coarser mesh of k-points may change the gradient by up to a quarter, or by 0.04 × 10²¹ V/m² where it is small."]}, "run_times": {"this_property": ["r²SCAN single point with electric field gradients, 2 runs (6 atoms, spin-polarised): 31 s (13×13×13 k-mesh) and 48 s (16×16×16 k-mesh) on 16 vCPUs (AMD EPYC).", "r²SCAN single point (6 atoms, 1,024 k-points, spin-polarised): 48 s on 4 vCPUs (AMD EPYC).", "Together these used 24 vCPU-minutes."]}}